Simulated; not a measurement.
{"formula": "Ga3AlP4", "space_group": "I-42m", "property": "point defect", "of": {"defect": "Mg on Al's site"}, "method": {"name": "HSE06 supercell at one k-point, with the atoms held where r²SCAN left them after a search in PBEsol, and corrected for its size", "program": "VASP 6.6.1, with our DFT code for the band gap and the permittivities, and pydefect 0.10.1 for the correction", "known_error": "Only two deep acceptors' levels were checked, which were 0.06 and 0.13 eV deeper than measured."}, "notes": ["Charges from +1 to −1 were calculated, in a supercell of 48 atoms whose images lie 10.2 Å apart. There, at one mean-value k-point, away from Γ, VASP relaxed nine defect structures with PBEsol, and then, with r²SCAN, the best at each charge that the defect held. A relaxation stops, often at its first step in the second functional, once it is predicted to gain under 4 meV more in the first or 8 meV in the second, and that gain is counted. One that runs out of steps may have up to 50 meV left. The size correction (after Kumagai and Oba) uses a static permittivity of 10.9.", "Only the nearest neighbours are listed, so longer bonds may be left out.", "A shallow level's depth isn't the hybrid's own, since the model takes its mass and permittivity from the study in r²SCAN.", "The remaining notes are on the crystal's structure and ground state.", "The gap in r²SCAN is typically 20 to 30% too narrow, by our tests."], "caution": "Some of these results are doubtful; see the notes after them.", "structure": {"cell": {"a": 5.459, "c": 10.918}, "sites": [["Ga", "2a", 0, 0, 0], ["Ga", "4d", 0, 0.5, 0.25], ["Al", "2b", 0, 0, 0.5], ["P", "8i", 0.2503, 0.2503, 0.375]], "relaxed_in": "r²SCAN", "starting_structure": "a calculated one from the Alexandria database"}, "values": {"host_band_gap_eV": 2.29, "stable_charges": [0, -1], "transition_levels": [{"charges": "0/-1", "above_valence_band_eV": 0.07, "below_conduction_band_eV": 2.22, "kind": "shallow acceptor"}]}, "ground_state": {"method": "r²SCAN", "program": "our DFT code", "energy_above_hull_meV_per_atom": 3, "magnetic_order": "none"}, "notes_on_the_results": {"notes": ["VASP then ran HSE06 on two of the defect's structures and on the perfect cell, with the atoms held. Those are the states that were stable in r²SCAN or might become so, and the hybrid hasn't tested any other charge. The valence-band top is the perfect cell's highest level, moved by r²SCAN's step from its k-point to the true top, and the gap of 2.3 eV is HSE06's by our DFT code.", "As the Fermi level rises through the gap, the defect's charge goes from 0 to −1. (0/−1) is shallow: no deeper state of its hole was found, and a hydrogen-like model with a calculated band mass of 0.6 free-electron masses binds it by roughly 0.069 eV. No positive state was found to be stable in the gap.", "Counting from the valence-band top, the study from r²SCAN's energies, in the same gap, has (0/−1) shallow, about 0.069 eV from the valence-band top by a hydrogen-like model.", "At a charge of −1, it has 4 P at 2.46 Å, where Al had 4 P at 2.37 Å.", "In HSE06 some of the charge is in a band at a charge of 0, so that state is left out.", "These further numbers aren't settled. A state at a charge of 0 isn't counted, since some of the charge is in a band. If it is counted, then by HSE06's own states, at 0 and −1, (0/−1) lies 0.28 eV above the valence-band top. The energy of so spread a hole depends on the cell. At its one k-point, the perfect crystal's highest filled level lies 0.15 eV below the valence-band top, and the hole gains up to 0.13 eV by exchange with itself."]}, "run_times": {"this_property": ["Our DFT code, r²SCAN single point (8 atoms, 75 k-points): 3 s on 4 vCPUs (AMD EPYC 9R45).", "Our DFT code, HSE06 single point with band energies (8 atoms, 75 k-points, bands at 3 k-points): 34 s on 16 vCPUs (AMD EPYC).", "Our DFT code, r²SCAN single point with band energies (8 atoms, 147 k-points, bands at 4 k-points): 13 s on 4 vCPUs (Intel Xeon Platinum 8259CL).", "Our DFT code, r²SCAN DFPT Γ-point phonons, permittivity and Born charges with their ground state (8 atoms, 5×5×5 k-mesh, further k-points of its own for the field's response): 97 s on 4 vCPUs (Intel Xeon Platinum 8259CL).", "pydefect, finite-size charge corrections, 9 runs: 2 to 3 s each on 4 vCPUs (AMD EPYC), summing to 19 s.", "Its runs, timed or not, include those on the perfect crystal, and the semilocal search for the defect's structures."]}}